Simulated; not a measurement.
{"formula": "Sb2TeSe2", "space_group": "R3m", "property": "point defect", "of": {"defect": "N on Te's site"}, "method": {"name": "r²SCAN+rVV10 supercell at one k-point, searched from several starting structures in PBEsol, corrected for its size, and set against HSE06's band edges", "program": "VASP 6.6.1, with our DFT code for the band edges and the permittivity, and pydefect 0.10.1 for the correction", "known_error": "Twenty-four acceptors' levels were 0.26 eV from measured ones on average, and mostly too deep; formation energies were 0.5 eV off for Schottky and Frenkel pairs, nearly all in halides, and a like calculation of neutral oxygen vacancies was 0.8 eV off."}, "notes": ["Charges from +1 to −1 were calculated, in a supercell of 50 atoms whose images lie 10.9 Å apart. There, at one mean-value k-point, away from Γ, VASP relaxed seven defect structures with PBEsol, and then, with r²SCAN+rVV10, the best at each charge that the defect held. A relaxation stops, often at its first step in the second functional, once it is predicted to gain under 4 meV more in the first or 8 meV in the second, and that gain is counted. One that runs out of steps may have up to 50 meV left. The size correction (after Kumagai and Oba) uses a static permittivity of 21 to 189 by axis.", "N₂ is taken as no richer than at 1000 K and 1 bar, and all else is at 0 K.", "Only the nearest neighbours are listed, so longer bonds may be left out.", "The remaining notes are on the crystal's structure and ground state.", "The ground state's two gaps alone don't show whether spin–orbit coupling has inverted the bands.", "Without spin–orbit coupling, a narrow gap in r²SCAN+rVV10 of a compound of Sb, Te, Hg or Tl can be too wide as well as too narrow.", "With spin–orbit coupling a gap in r²SCAN+rVV10 is usually too narrow, unless the bands are inverted, so it needn't be nearer the real one than the gap without."], "caution": "Some of these results are doubtful; see the notes after them.", "structure": {"cell": {"a": 4.116, "c": 29.679}, "sites": [["Sb", "3a", 0, 0, 0], ["Sb", "3a", 0, 0, 0.2097], ["Te", "3a", 0, 0, 0.3928], ["Se", "3a", 0, 0, 0.6041], ["Se", "3a", 0, 0, 0.8258]], "relaxed_in": "r²SCAN+rVV10", "starting_structure": "a calculated one from the Materials Project"}, "values": {"host_band_gap_eV": 0.64, "stable_charges": [0, -1], "transition_levels": [{"charges": "0/-1", "above_valence_band_eV": 0.0, "below_conduction_band_eV": 0.64, "kind": "shallow acceptor"}], "formation_energy_with_fermi_level_at_valence_band_top_eV": {"0": 2.84, "-1": 2.85}, "formation_energy_with_fermi_level_in_mid_gap_eV": 2.52, "growth_for_these_energies": {"favours_the_defect": "most", "chemical_potentials_from_elements_at_0_K_eV": {"N": -1.03, "Te": -0.24}, "in_equilibrium_with": ["the phases into which the crystal would decompose, in its place", "N₂ gas at 1000 K and 1 bar", "elemental Sb", "solid Sb₂Se₃ from the Materials Project"]}}, "ground_state": {"method": "r²SCAN+rVV10", "program": "our DFT code", "energy_above_hull_meV_per_atom": 9, "magnetic_order": "none"}, "notes_on_the_results": {"notes": ["Aligned by the mean electrostatic potential, HSE06's valence-band top lies 0.07 eV below r²SCAN+rVV10's, and its conduction-band bottom 0.03 eV above r²SCAN+rVV10's, whose gap is 0.54 eV with the supercell's settings. These values leave out spin–orbit coupling, which narrows the ground state's gap by 0.33 eV. Unless it is said below, a deep level stays put while those edges move, so its depth changes by that edge's shift.", "The level (0/−1) is shallow: no deeper state of its hole was found by a search that began in PBEsol, and a hydrogen-like model with a calculated band mass of 0.82 free-electron masses binds it by under 0.01 eV.", "At a charge of −1, it has 3 Sb at 2.13 Å, where Te had 3 Sb at 2.96 Å, and lies 1.1 Å off the site.", "These energies put the crystal 9 meV per atom above its competing phases of other formulas, which is within the functional's error, so it is taken as level with them, which narrows the chemical potentials' range or fixes them.", "With the Fermi level at the valence-band top, the formation energy is 3.65 eV at a charge of +1. By these runs that charge is never stable, and in a larger cell the defect may not keep it.", "The remaining notes are on the crystal's structure and ground state.", "Learned potentials relaxed some other structures of this formula and put them higher, and DFT didn't calculate them, so one may still be lower."]}, "run_times": {"this_property": ["Our DFT code, r²SCAN single point, 2 runs (5 atoms): 7 s (100 k-points) and 10 s (338 k-points) on 4 vCPUs (AMD EPYC).", "Our DFT code, r²SCAN single point with band energies, 4 runs (5 atoms): from 7 s (144 k-points, bands at 4 k-points) to 17 s (200 k-points, bands at 104 k-points) on 4 vCPUs (AMD EPYC), summing to 45 s.", "Our DFT code, HSE06 single point with band energies (5 atoms, 121 k-points, bands at 8 k-points): 1.9 min on 16 vCPUs (AMD EPYC).", "Our DFT code, r²SCAN DFPT Γ-point phonons, permittivity and Born charges with their ground state (5 atoms, 338 k-points, 3,267-point k-mesh for the density and further k-points of its own for the field's response): 74 s on 16 vCPUs (AMD EPYC).", "pydefect, finite-size charge corrections, 6 runs: 3 to 4 s each on 4 vCPUs (Intel Xeon), summing to 19 s.", "Its runs, timed or not, include those on the perfect crystal, and any on an element, but not those behind its hull of competing phases."]}}